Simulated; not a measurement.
{"formula": "Mg3HgTe4", "space_group": "P-43m", "property": "Seebeck coefficient against doping and temperature", "of": {"carriers": "holes"}, "method": {"name": "Boltzmann equation at a constant relaxation time, on r²SCAN's bands with spin–orbit coupling and without rVV10", "program": "The DFT code and BoltzTraP2 26.3.1"}, "notes": ["BoltzTraP2 interpolated the bands from 65 k-points that symmetry leaves distinct, and misses further points near the edges by about 1 meV.", "Each mass is that of one parabolic band with as many holes and the same conductivity or Seebeck coefficient.", "While one sign of carrier conducts, the coefficient depends on how the relaxation time changes with energy, and not on its length. The second set of values has scattering in proportion to the density of states, which in doped crystals missed measurements by more, nearly always falling short, and sometimes had the wrong sign.", "The highest power factor is sought among the dopings of 10¹⁷ to 10²¹ per cm³ that give the coefficient the carriers' own sign, and leave the Fermi level within 0.5 eV of the gap.", "Doping only moves the Fermi level in the static crystal's bands, which is crude at 10²¹ per cm³. Phonon drag and polarons are left out, and whether the crystal can be so doped or so heated isn't calculated.", "The remaining notes are on the crystal's structure and ground state.", "The gap in r²SCAN+rVV10 is typically 20 to 30% too narrow, by our tests.", "With spin–orbit coupling a gap in r²SCAN+rVV10 is usually too narrow, so it needn't be nearer the real one than the gap without."], "caution": "Some of these results are doubtful; see the notes after them.", "values": {"net_doping_per_cm3": [1e+18, 1e+19, 1e+20, 1e+21], "seebeck_coefficient_microvolt_per_K": {"300 K": [526, 330, 150, 46], "600 K": [623, 425, 234, 91], "900 K": [681, 484, 290, 124]}, "seebeck_coefficient_with_scattering_by_density_of_states_microvolt_per_K": {"300 K": [472, 277, 106, 16], "600 K": [563, 365, 177, 37], "900 K": [606, 418, 224, 61]}, "conductivity_over_relaxation_time_1e18_per_ohm_m_s": {"300 K": [0.035, 0.35, 3.4, 28], "600 K": [0.032, 0.32, 3.2, 27], "900 K": [0.03, 0.3, 2.9, 26]}, "undoped_seebeck_coefficient_microvolt_per_K": {"900 K": -493}, "undoped_seebeck_coefficient_with_scattering_by_density_of_states_microvolt_per_K": {"900 K": -754}, "undoped_conductivity_over_relaxation_time_1e18_per_ohm_m_s": {"900 K": 0.0017}, "undoped_carriers_of_each_sign_per_cm3": {"900 K": 1.1e+16}, "fermi_level_below_the_valence_band_top_eV": {"300 K": [-0.09, -0.03, 0.05, 0.24], "600 K": [-0.24, -0.12, 0.01, 0.23], "900 K": [-0.42, -0.24, -0.05, 0.2]}, "conductivity_mass_in_electron_masses": {"300 K": [0.81, 0.81, 0.83, 1.0], "600 K": [0.87, 0.87, 0.89, 1.0], "900 K": [0.95, 0.95, 0.97, 1.1]}, "seebeck_mass_in_electron_masses": {"300 K": [1.3, 1.3, 1.3, 1.5], "600 K": [1.4, 1.4, 1.4, 1.6], "900 K": [1.4, 1.4, 1.5, 1.6]}, "highest_power_factor_over_relaxation_time_1e10_W_per_m_K2_s": {"300 K": 7.7, "600 K": 23, "900 K": 40}, "doping_at_that_power_factor_per_cm3": {"300 K": 1e+20, "600 K": 6e+20, "900 K": 8e+20}, "seebeck_coefficient_at_that_power_factor_microvolt_per_K": {"300 K": 130, "600 K": 114, "900 K": 140}, "gap_of_these_bands_eV": 1.35}, "structure": {"cell": {"a": 6.459}, "sites": [["Mg", "3c", 0, 0.5, 0.5], ["Hg", "1a", 0, 0, 0], ["Te", "4e", 0.2538, 0.2538, 0.2538]], "relaxed_in": "r²SCAN+rVV10", "starting_structure": "a calculated one, made by putting other elements into a structure from the Materials Project or the Crystallography Open Database and relaxing it with the learned potential PET-OMat"}, "ground_state": {"method": "r²SCAN+rVV10", "program": "dft", "energy_above_hull_meV_per_atom": 10, "magnetic_order": "none"}, "notes_on_the_results": {"notes": ["The bands have a gap of 1.35 eV, against a gap of 1.59 eV without spin–orbit coupling.", "Within 0.3 eV of their top, the valence bands have maxima at Γ (one valley, shared by 2 bands).", "The undoped values hang on the gap, and the coefficient above all on the assumption that electrons and holes have the same relaxation time. At 900 K they hold only for a perfect crystal, since a real one's defects can outnumber so few carriers. At 300 and 600 K the gap is too wide for the sums to give them."], "on_the_method": {"known_error": "In our only tests with gaps over 1 eV in r²SCAN, on three oxides and TiCoSb, whose gaps reach 2.2 eV, it fell short of all 14 measured coefficients, typically by a third."}}, "run_times": {"this_property": ["r²SCAN single point, 2 runs (8 atoms): 6 s (128 k-points) and 9 s (32 k-points) on 4 vCPUs (AMD EPYC).", "r²SCAN single point with band energies, 2 runs (8 atoms, 32 k-points): 5 s (bands at 4 k-points) and 6 s (bands at 19 k-points) on 4 vCPUs (AMD EPYC 9R45).", "r²SCAN+SOC single point with band energies, 2 runs (8 atoms, 32 k-points): 18 s (bands at 4 k-points) and 26 s (bands at 14 k-points) on 4 vCPUs (AMD EPYC).", "r²SCAN+SOC single point with band energies, 2 runs (8 atoms, 32 k-points): 14 s (bands at 25 k-points) and 25 s (bands at 50 k-points) on 16 vCPUs (AMD EPYC).", "BoltzTraP2, band interpolation and Boltzmann transport (8 atoms, 16 bands, 65 irreducible k-points): 6 s on 4 vCPUs (AMD EPYC).", "BoltzTraP2, band interpolation and search for valleys (8 atoms, 16 bands, 65 irreducible k-points): 5 s on 4 vCPUs (AMD EPYC).", "Together these used 16 vCPU-minutes."]}}